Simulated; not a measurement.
{"formula": "BiSnSbO6", "space_group": "P312", "property": "point defect", "of": {"defect": "Sn vacancy"}, "method": {"name": "HSE06 supercell at one k-point, with the atoms held where r²SCAN left them after a search in PBEsol, and corrected for its size", "program": "VASP 6.6.1, with our DFT code for the band gap and the permittivities, and pydefect 0.10.1 for the correction"}, "notes": ["Charges from +4 to −4 were calculated, in a supercell of 72 atoms whose images lie 9.9 Å apart. There, at one mean-value k-point, away from Γ, VASP relaxed 65 defect structures with PBEsol, and then, with r²SCAN, the best at each charge that the defect held. A relaxation stops, often at its first step in the second functional, once it is predicted to gain under 4 meV more in the first or 8 meV in the second, and that gain is counted. One that runs out of steps may have up to 50 meV left. The size correction (after Kumagai and Oba) uses a static permittivity of 23 to 25 by axis.", "At a charge of −2 or above, the vacancy's holes can bond the anions around it in many ways. So further starting structures brought those anions together, or moved one towards the empty site. The most promising new structures, if any, were also relaxed in r²SCAN, and count where it finds them clearly lower. A still lower one isn't ruled out.", "Only the nearest neighbours are listed, so longer bonds may be left out.", "In such a compound of Bi, HSE06's gap may be too wide as well as too narrow, and the levels' depths err with it.", "The remaining notes are on the crystal's structure and ground state.", "With spin–orbit coupling a gap in r²SCAN is usually too narrow, so it needn't be nearer the real one than the gap without."], "caution": "Some of these results are doubtful; see the notes after them.", "structure": {"cell": {"a": 5.357, "c": 4.965}, "sites": [["Bi", "1a", 0, 0, 0], ["Sn", "1d", "1/3", "2/3", 0.5], ["Sb", "1f", "2/3", "1/3", 0.5], ["O", "6l", 0.3697, 0.01, 0.2791]], "relaxed_in": "r²SCAN", "starting_structure": "a calculated one, made by putting other elements into a structure from the Materials Project or the Crystallography Open Database and relaxing it with the learned potential PET-OMat"}, "values": {"host_band_gap_eV": 3.45, "stable_charges": null, "transition_levels": [{"charges": "+1/-1", "above_valence_band_eV": null, "below_conduction_band_eV": null}, {"charges": "-1/-4", "above_valence_band_eV": 1.05, "below_conduction_band_eV": 2.39}]}, "ground_state": {"method": "r²SCAN", "program": "our DFT code", "energy_above_hull_meV_per_atom": 30, "magnetic_order": "none"}, "notes_on_the_results": {"notes": ["VASP then ran HSE06 on seven of the defect's structures and on the perfect cell, with the atoms held. Those are the states that were stable in r²SCAN or might become so, and the hybrid hasn't tested any other charge. The valence-band top is the perfect cell's highest level, moved by r²SCAN's step from its k-point to the true top, and the gap of 3.4 eV is HSE06's by our DFT code. These values leave out spin–orbit coupling, which narrows the ground state's gap by 0.39 eV.", "At a charge of 0 it was run only without spin, between two states that have spin. So a lower state there may have been missed, and the level that skips it isn't settled.", "As the Fermi level rises through the gap, the defect's charge seems to go from +1 to −1, then −4. (+1/−1) isn't settled, and came out 0.65 eV above the valence-band top and 2.79 eV below the conduction-band bottom. It takes more than one electron at once, but there the charge 0 lies 0.10 eV higher, so near that a negative U isn't shown. (−1/−4) lies 1.05 eV above the valence-band top and 2.39 eV below the conduction-band bottom. It takes more than one electron at once (negative U), and there the charge −2 lies 0.01 eV higher and −3 lies 0.46 eV higher.", "Counting from the valence-band top, the study from r²SCAN's energies, in the same gap, has (+1/−1) at 0.58 eV; (−1/−2) at 0.95 eV; (−2/−4) at 1.01 eV.", "At a charge of −4, its 6 nearest O (at first 2.07 Å away) move about 0.15 Å outwards. At a charge of −1, with one unpaired electron and 94% of the atoms' spin on two O, its 6 nearest O (at first 2.07 Å away) move by up to 0.3 Å outwards and 0.5 Å inwards, and two O have formed a bond of 1.35 Å. At a charge of +1, with one unpaired electron and 91% of the atoms' spin on three O, one O atom nearby moves 1.9 Å, into the empty site, and then has 2 O at 1.34 to 1.39 Å.", "At a charge of −1, HSE06 leaves a force of 2.0 eV/Å, net of any in the perfect cell, on an atom, so that state might gain up to some tenths of an eV by relaxing.", "Another form of this crystal is 1 meV per atom lower, so this one may be unstable to a distortion that this supercell can't hold.", "The remaining notes are on the crystal's structure and ground state.", "Without spin–orbit coupling, a wide gap in r²SCAN of an oxide of Bi is typically within about 10% of the measured edge of absorption."], "on_the_method": {"known_error": "This sort of defect wasn't checked systematically, but donors' levels deeper than 0.1 eV were 0.3 eV from measured ones on average, and anion vacancies' 0.5 eV."}}, "run_times": {"this_property": ["Our DFT code, r²SCAN single point (9 atoms, 96 k-points): 7 s on 4 vCPUs (AMD EPYC).", "Our DFT code, HSE06 single point with band energies (9 atoms, 96 k-points, bands at 2 k-points): 46 s on 16 vCPUs (Intel Xeon).", "Our DFT code, r²SCAN single point with band energies (9 atoms, 150 k-points, bands at 4 k-points): 14 s on 4 vCPUs (Intel Xeon).", "Our DFT code, r²SCAN DFPT Γ-point phonons, permittivity and Born charges with their ground state (9 atoms, 96 k-points, further k-points of its own for the field's response): 39 s on 16 vCPUs (Intel Xeon).", "pydefect, finite-size charge corrections, 75 runs: 2 to 6 s each on 4 vCPUs, summing to 3.1 min.", "Its runs, timed or not, include those on the perfect crystal, and the semilocal search for the defect's structures."]}}